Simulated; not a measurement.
{"title": "A matched pair for the selective deposition of ZrO₂: Zr(NMe₂)₄, with AcOH as the inhibitor, on Cu(111) and on SiO₂", "precursor": "Zr(NMe₂)₄ [tetrakis(dimethylamido)zirconium]", "inhibitor": "AcOH [acetic acid]", "co-reactant": "H₂O [water]", "series": ["Selective deposition: each precursor, after AcOH [acetic acid], on two surfaces. The first is bare Cu(111), and the second is amorphous SiO₂ with 4.1 OH per nm²", "Selective deposition: Zr(NMe₂)₄ [tetrakis(dimethylamido)zirconium], after each inhibitor, on two surfaces. The first is bare Cu(111), and the second is amorphous SiO₂ with 4.1 OH per nm²"], "method": "Plane-wave PAW DFT, on periodic slabs. Learned potentials quenched any glass and proposed the poses and paths, and r²SCAN+rVV10 refined the lowest, so it gives the structures, bond lengths and charges. The other functionals' energies are single points on those structures, with hybrids only where the slab has a gap. A lower pose or path may exist, and only a few sorts of first reaction were searched. On a layer those were up to three sorts at what is left of the surface, and one attack on the inhibitor.", "known_errors": "Such calculations failed our test of whether they predict a measured selectivity. A kinetic rule, which we fixed beforehand, turned their energies into a call of growth on one surface, on the other, or with no selectivity. It was right for 22 of 50 published cases (44%), where always saying “no selectivity” is right for 25. Of the 25 selective cases it got 6 and had 3 backwards, and it called 9 of the other 25 selective. Where all the functionals agreed it was right for 19 of 38. On 24 further cases it got 11, as does that same guess. This tests the slabs, the energies and that rule together, and says nothing of any one energy's accuracy. The simpler comparisons of rates that are given here weren't tested themselves, and neither they nor the methods' agreement should be read as a forecast of whether or where a film grows. Each surface is one small, ideal patch, which is taken to stay as it is. A rate is that of the most reactive site that was found, however scarce, so a face with few such sites can seem as reactive as one with many. Steps, grain boundaries, dirt, later reactions, the precursor's decomposition in the gas and the growth of nuclei are left out, so a ratio of first steps' rates isn't a film's selectivity. This method's transition states missed our check against measurements: r²SCAN+rVV10 put 18 of 19, mostly of small molecules on silicon and metals, lower against the gas than experiments do, and was off by 0.38 eV on average (76% of their mean size, or 3.7 decades in a rate at 250 °C), and rev-vdW-DF2 by 0.30 eV (59%). A second check judged r²SCAN+rVV10's mean errors by pass marks that we fixed beforehand. Its measurements are mostly of small molecules, and its desorptions mostly of weakly bound ones, near 200 K. The 55 free-energy barriers to desorption from metals were 22% off, mostly too high, which passes, but is no better than guessing one value for all (rev-vdW-DF2 was 30% off, mostly too low, and misses). Without Au and Ag r²SCAN+rVV10's error is 32%, which would miss. The 31 on bare oxides and graphite were 18% off, which passes (rev-vdW-DF2 was 29% off, and misses). The 20 prefactors of desorption were 1.5 decades off, mostly too high, which only just passes, but is no better than guessing one value for all. The 16 free-energy barriers to a first reaction on metals were 26% off, mostly too low, which misses (rev-vdW-DF2 was 26% off, mostly too low, and misses). The 14 free-energy barriers to a layer's decomposition on metals were 51% off, mostly too high, which misses, and is no better than guessing one value for all (rev-vdW-DF2 was 50% off, and misses). The worst was four times too high, in a perfect layer that left its fragments no free site, and 3 more layers gave no value. The 10 chances that a precursor reacts at a collision were 4.2 decades off, too high in 8, which misses, and is no better than guessing one value for all (rev-vdW-DF2 was 4.0 decades off, too high in 8, and misses). About half of those references are our estimates from the dose that saturates a face, whereas the calculation is for its best site. The 12 chances that H₂ or CH₄ reacts at a collision with a metal were 1.6 decades off, too high in 12, which passes (rev-vdW-DF2 was 1.0 decades off, too high in 10, and passes). The 43 full layers' densities were 27% off, which misses. On metals the outcome was right for 42 of 43 molecules that react on heating, and 18 of 27 that leave whole, which misses. Another 5 of its slowest cases hadn't ended. No rate was checked for a precursor of Mo, Ru or Hf, on a native oxide, or for any precursor on a layer. The SiO₂ slab isn't in its lowest form. The values here count from the slab as it was prepared, unless they say otherwise.", "definitions": "Energies are electronic ones, in eV, with no zero-point term. A binding energy, a top and a reaction energy count from the surface and the molecule apart, and are negative where they lie lower. A reaction's top is its highest saddle, or what stands in for one, and its products may lie higher still. Its barrier is that top above the whole molecule's bound state, as it's given. No barrier was searched between that state and the gas or a path's start, so the desorption barrier is taken as the binding's size. A reaction's values are those of the site where its path was followed, and its product may lie lower at another. A table of the fastest reaction's rates takes each method's own fastest at each temperature. But on a layer each reaction's way in from the gas was followed too, and gives the top where it's the harder step. A layer's loss counts from the intact layer, with any co-reactant apart. It's that of one of the better-held molecules, so a weaker one may go sooner, and the last ones later. A method that has no value for it is given r²SCAN+rVV10's in the fates. Those and the uptakes are a freshly dosed layer's, before any co-reactant. A star marks what is bound to the surface, and ·H a molecule or ligand that has taken up a hydrogen.", "rates": {"about": "Rates are by transition-state theory, from each named method's energies on r²SCAN+rVV10's structures, with a value for each temperature. The spread is the range of the methods' logarithms. rev-vdW-DF2 and optB88-vdW are close kin, so their agreement shows little. Gases are ideal, with their translation, rigid rotation, symmetry number and spin. Calculated vibrations are r²SCAN+rVV10's harmonic ones, of the whole molecule and of the surface's light atoms that it engages. A small imaginary one counts as real, and any under 50 cm⁻¹ is raised to that. Estimated vibrations come from a rule of ours, which turns a gas's rigid motions into soft vibrations and is fitted to calculated ones, so their prefactors are only typical ones. On 919 calculated states, most of them outside that fit, it misses the free energy's thermal part by 12% on average (about 13-fold in a rate at 280 °C), and by far more with bulky ligands, so it's shifted to match a like calculated state where there is one. For a bulky precursor that is bonded or reacting on an insulator's layer, that shift instead comes from fits of ours to how tightly its structure is held, made on about 4,000 calculated states. With each face left out in turn, they miss those states' thermal part by 5% on average (about threefold in a rate at 250 °C). They're less sure in the most crowded states, and at a top that is no saddle. On a conductor's layer the same fits are used, and are less sure, since they were made on insulators. They're corrected there by half of their mean miss on the clean face, for that precursor or else for others. Every site is taken to cover 0.2 nm², to match the calculated one, to ignore its neighbours and to trap each molecule that strikes it while it's empty. Desorption follows from that by detailed balance. “At once” marks a constant over kT/h, about 10¹³ s⁻¹, where this theory fails and no spread is given. A reaction's rate is how fast an unreacted site is converted for good, if that were its only reaction. A product can fall back until its by-product leaves, or until a further step uses it up, which is assumed to take a second. Only the time that a site spends unreacted is counted, so a rate can exceed that step's. A reaction with no barrier, whose product lies below the bound molecule, is taken straight from the gas, with no wait as that molecule, so its rate is an upper limit. A layer's group that leaves as a molecule counts as lost only once it's in the gas. An H atom that splits off an arriving molecule on a metal is assumed not to return. The rate includes the wait for a molecule, so it can't exceed the collisions, and methods that all reach that limit may still differ on the barrier. Tunnelling, other conformers and a weakly bound molecule's free gliding are left out, so the spread isn't the whole error. These are single steps on an ideal face, and not rates of growth.", "celsius": [150, 250, 350], "pressures_Pa": {"precursor": 10, "inhibitor": 100, "co-reactant": 100}}, "surfaces": {"Cu(111)": {"is": "bare Cu(111)", "work_function_eV": {"r²SCAN+rVV10": 4.93}}, "SiO₂": {"is": "amorphous SiO₂ with 4.1 OH per nm²", "note": "This is one patch of 1.5 nm² of one glass, whose sites differ from each other and from other patches'. It has strained small rings, and hollows about 5 Å deep.", "slab's_band_edges_from_the_vacuum_eV": {"r²SCAN+rVV10": {"highest_filled": -8.15, "lowest_empty": -1.93}, "HSE06-D3(BJ)": {"highest_filled": -9.09, "lowest_empty": -1.75}}}}, "precursor_on_the_clean_surfaces": {"Cu(111)": {"cell": "0.88 nm², 64 atoms before the gas, 4×4 k-points and 510 eV", "doubts": ["Some of these results are doubtful; see the notes after them."], "whole_molecule": {"held_by": "2 bonds between its N and the face's Cu and 4 bonds between its Zr and the face's Cu", "shortest_distances_Å": {"its N to the face's Cu": 2.04, "its Zr to the face's Cu": 2.91}, "its_most_stretched_bond": "Zr–N, by 12%", "bader_charge_of_the_bound_molecule_e": 0.05, "binding_energy_eV": {"r²SCAN+rVV10": -2.07, "rev-vdW-DF2": -1.43, "optB88-vdW": -1.67, "spread": "0.64 eV (31%)"}, "vibrations": "calculated", "desorption": {"log10_prefactor_per_second_at_250_C": 22.5, "log10_rate_constant_per_second": {"r²SCAN+rVV10": [-1.3, 3.3, 6.3], "rev-vdW-DF2": [6.3, 9.4, 11.5], "optB88-vdW": [3.4, 7.1, 9.6], "spread": [7.6, 6.1, 5.2]}}}, "fastest_reaction_by_r²SCAN+rVV10_at_250_C": {"equation": "Zr(NMe₂)₄ → C₈H₂₃N₄Zr* + H*, by C–H scission", "doubts": ["Some of these results are doubtful; see the notes after them."], "sort": "scission of one of its C–H bonds", "lengths_at_its_top_Å": {"C–H, parting": 1.68}, "bader_charge_of_the_gas's_atoms_at_its_end_e": 0.09, "reaction_energy_eV": {"r²SCAN+rVV10": -1.49, "rev-vdW-DF2": -0.93, "optB88-vdW": -1.11, "spread": "0.56 eV (38%)"}, "vibrations": "calculated and estimated", "log10_prefactor_per_second_at_250_C": 14.3, "notes_on_the_results": {"doubts": ["By r²SCAN+rVV10 at 250 °C its H could return within a second, so its rate holds only if that H is carried off.", "On its path the molecule comes near its periodic image, so the values include that contact.", "Its reaction energy is that of a lower form of the product, to which no way was calculated."]}}, "other_reactions": [{"equation": "Zr(NMe₂)₄ → Zr(NMe₂)₃* + NMe₂*", "doubts": ["Some of these results are doubtful; see the notes after them."], "r²SCAN+rVV10": {"reaction_energy_eV": -1.8}, "notes_on_the_results": {"doubts": ["At 250 °C its product mostly falls back.", "On its path the molecule comes near its periodic image, so the values include that contact.", "Its reaction energy is that of a lower form of the product, to which no way was calculated."]}}], "notes_on_the_results": {"doubts": ["The bound molecule comes within 2.7 Å of its periodic image, so its energy includes that contact."]}}}, "inhibitor_on_the_clean_surfaces": {"Cu(111)": {"cell": "0.88 nm², 64 atoms before the gas, 4×4 k-points and 540 eV", "whole_molecule": {"held_by": "1 bond between its O and the face's Cu", "shortest_distances_Å": {"its O to the face's Cu": 2.08}, "bader_charge_of_the_bound_molecule_e": -0.03, "binding_energy_eV": {"r²SCAN+rVV10": -0.67, "rev-vdW-DF2": -0.47, "optB88-vdW": -0.52, "spread": "0.20 eV (30%)"}, "vibrations": "calculated", "desorption": {"log10_prefactor_per_second_at_250_C": 16.1, "log10_rate_constant_per_second": {"r²SCAN+rVV10": [9.0, 10.4, 11.3], "rev-vdW-DF2": [11.4, 12.3, 12.9], "optB88-vdW": [10.8, 11.8, 12.5], "spread": [2.4, 1.9, 1.6]}}}, "fastest_reaction_by_r²SCAN+rVV10_at_250_C": {"equation": "AcOH → OAc* + H*, by O–H scission", "doubts": ["Some of these results are doubtful; see the notes after them."], "sort": "scission of its O–H bond", "lengths_at_its_top_Å": {"O–H, parting": 1.51}, "bader_charge_of_the_gas's_atoms_at_its_end_e": -0.95, "reaction_energy_eV": {"r²SCAN+rVV10": -1.16, "rev-vdW-DF2": -0.72, "optB88-vdW": -0.79, "spread": "0.44 eV (38%)"}, "vibrations": "calculated", "log10_prefactor_per_second_at_250_C": 13.1, "notes_on_the_results": {"doubts": ["By r²SCAN+rVV10 at 250 °C its H could return within a second, so its rate holds only if that H is carried off."]}}, "other_reactions": [{"equation": "AcOH → C₂H₃O₂* + H*, by C–H scission", "r²SCAN+rVV10": {"reaction_energy_eV": -0.23}}]}, "SiO₂": {"cell": "1.45 nm², 101 atoms before the gas, 1×1 k-points and 540 eV", "whole_molecule": {"held_by": "2 hydrogen bonds between its O and the face's H and 1 hydrogen bond between its H and the face's O", "shortest_distances_Å": {"its O to the face's H": 1.74, "its H to the face's O": 1.82}, "bader_charge_of_the_bound_molecule_e": 0.03, "binding_energy_eV": {"r²SCAN+rVV10": -1.1, "rev-vdW-DF2": -1.05, "optB88-vdW": -1.18, "HSE06-D3(BJ)": -1.12, "ωB97M-V": -1.06, "spread": "0.13 eV (12%)"}, "vibrations": "calculated", "desorption": {"log10_prefactor_per_second_at_250_C": 17.8, "log10_rate_constant_per_second": {"r²SCAN+rVV10": [5.9, 8.2, 9.7], "rev-vdW-DF2": [6.5, 8.7, 10.1], "optB88-vdW": [4.9, 7.4, 9.0], "HSE06-D3(BJ)": [5.7, 8.0, 9.6], "ωB97M-V": [6.4, 8.6, 10.0], "spread": [1.6, 1.3, 1.1]}}}, "fastest_reaction_by_r²SCAN+rVV10_at_250_C": {"equation": "OH* + AcOH → OAc* + H₂O", "sort": "condensation of its O–H with the face's O–H group", "lengths_at_its_top_Å": {"O–H, parting": 1.17, "Si–O, parting": 1.78, "H–O, forming": 1.22, "Si–O, forming": 1.84}, "reaction_energy_with_the_by_product_in_the_gas_eV": {"r²SCAN+rVV10": 0.02, "rev-vdW-DF2": 0.08, "optB88-vdW": -0.01, "HSE06-D3(BJ)": 0.03, "ωB97M-V": -0.02, "spread": "0.10 eV"}, "the_same_with_the_product_settled_to_a_lower_form_which_the_rates_do_not_use_eV": {"r²SCAN+rVV10": -0.14, "rev-vdW-DF2": -0.14, "optB88-vdW": -0.2, "HSE06-D3(BJ)": -0.17, "ωB97M-V": -0.16, "spread": "0.06 eV (43%)"}, "desorption_barrier_of_the_by_product_eV": {"r²SCAN+rVV10": 0.55, "rev-vdW-DF2": 0.53, "optB88-vdW": 0.59, "HSE06-D3(BJ)": 0.54, "ωB97M-V": 0.48, "spread": "0.11 eV (20%)"}, "vibrations": "calculated", "log10_prefactor_per_second_at_250_C": 12.2}, "other_reactions": [{"equation": "AcOH → OAc* + H*, by O–H scission, opening one of the face's Si–O bonds", "doubts": ["Its top is the highest structure on the lowest way through all that DFT's search calculated, and may be no true saddle.", "Some of these results are doubtful; see the notes after them."], "r²SCAN+rVV10": {"reaction_energy_eV": -0.92}, "notes_on_the_results": {"doubts": ["At 250 °C its product mostly falls back.", "Its top has no imaginary vibration among the atoms that were moved, so it's very flat, or needs more of the face to move."]}}]}}, "inhibitor_layers": {"Cu(111)": {"form": "a layer of C₂H₃O₂ from AcOH, held by O–Cu bonds (AcOH → C₂H₃O₂* + ½ H₂)", "molecules_in_the_cell": 10, "molecules_per_nm2": 6.7, "height_Å": 4.5, "bonds_to_the_face": {"O–Cu": {"for_each_molecule": 2.2, "mean_Å": 2.01}}, "share_of_the_face_hidden_from_above": 0.97, "widest_opening_from_above_Å": 0.6, "widest_opening_with_one_missing_Å": 2.1, "energy_of_adding_the_first_eV": {"r²SCAN+rVV10": -0.81, "rev-vdW-DF2": -0.52, "optB88-vdW": -0.62, "spread": "0.29 eV (36%)"}, "loss_by_heat": {"equation": "C₂H₃O₂* → C₂H₃O* + O*", "doubts": ["An acid's layer on a metal may also decompose by C–H scission, which wasn't searched, and so may go far sooner than this.", "Some of these results are doubtful; see the notes after them."], "reaction_energy_eV": {"r²SCAN+rVV10": 2.23, "rev-vdW-DF2": 2.28, "optB88-vdW": 2.32, "spread": "0.09 eV (4%)"}, "vibrations": "calculated and estimated", "log10_rate_of_crossing_its_top_per_molecule_per_second": {"r²SCAN+rVV10": [-14.0, -8.8, -5.3], "rev-vdW-DF2": [-14.0, -8.8, -5.3], "optB88-vdW": [-14.5, -9.2, -5.6], "spread": [0.5, 0.4, 0.3]}, "notes_on_the_results": {"doubts": ["By r²SCAN+rVV10 at 250 °C its product mostly falls back, so its rate of crossing is an upper limit on its decomposing by this path.", "In C₂H₃O₂* → C₂H₃O* + O* nothing was followed to the gas. Its products lie where the path ended, which may be far above their lowest places. So the molecule may decompose nearly as fast as it crosses that top.", "At the top of C₂H₃O₂* → CH₃* + CO₂ one of the face's Cu atoms is pulled 3.0 Å out of it. The top's energy includes that, so it isn't the reaction's on a flat face."]}}, "loss_by_H₂O": {"equation": "C₂H₃O₂* + H₂O → AcOH + OH*", "doubts": ["Some of these results are doubtful; see the notes after them."], "reaction_energy_with_the_by_product_in_the_gas_eV": {"r²SCAN+rVV10": 0.68, "rev-vdW-DF2": 0.58, "optB88-vdW": 0.72, "spread": "0.14 eV (21%)"}, "vibrations": "calculated", "log10_rate_per_molecule_per_second": {"r²SCAN+rVV10": [-0.4, 0.9, 1.3], "rev-vdW-DF2": [-1.0, -0.6, -0.3], "optB88-vdW": [-1.1, -0.4, -0.1], "spread": [0.7, 1.5, 1.6]}, "notes_on_the_results": {"doubts": ["This is of H₂O's binding. The face has rearranged under the bound molecule, in that 2 of its Cu–O bonds parted. The binding includes that, and no barrier to it was searched for."]}}}, "SiO₂": {"form": "a layer of C₂H₃O₂ from AcOH, held by O–Si bonds, in place of some of the face's OH (AcOH + OH* → C₂H₃O₂* + H₂O)", "molecules_in_the_cell": 5, "molecules_per_nm2": 3.4, "height_Å": 2.2, "bonds_to_the_face": {"O–Si": {"for_each_molecule": 1.0, "mean_Å": 1.65}}, "hydrogen_bonds": {"the face's O–H to its O": {"for_each_molecule": 0.2, "mean_Å": 1.73}}, "share_of_the_face_hidden_from_above": 0.6, "widest_opening_from_above_Å": 4.5, "widest_opening_with_one_missing_Å": 7.0, "face's_protons_left_in_the_cell": {"O–H": 1}, "energy_of_adding_the_first_eV": {"r²SCAN+rVV10": -0.14, "rev-vdW-DF2": -0.14, "optB88-vdW": -0.2, "HSE06-D3(BJ)": -0.17, "ωB97M-V": -0.16, "spread": "0.06 eV (43%)"}, "loss_by_heat": {"equation": "C₂H₃O₂* + H* → AcOH", "doubts": ["Some of these results are doubtful; see the notes after them."], "reaction_energy_with_the_by_product_in_the_gas_eV": {"r²SCAN+rVV10": 1.58, "rev-vdW-DF2": 1.35, "optB88-vdW": 1.54, "HSE06-D3(BJ)": 1.57, "ωB97M-V": 1.6, "spread": "0.25 eV (16%)"}, "vibrations": "calculated", "log10_rate_per_molecule_per_second": {"r²SCAN+rVV10": [0.2, 3.3, 5.2], "rev-vdW-DF2": [2.6, 4.8, 6.3], "optB88-vdW": [0.8, 3.9, 5.8], "HSE06-D3(BJ)": [0.0, 2.8, 4.6], "ωB97M-V": [0.0, 3.3, 5.2], "spread": [2.6, 2.0, 1.7]}, "notes_on_the_results": {"doubts": ["The step C₂H₃O₂* + H* → AcOH uses up a cell's 1 remaining acidic H, so by itself it can take at most 1 of its 5 molecules, and only thins the layer.", "The layer is crowded, in that its weakest molecule gains 0.3 eV less than a lone one in r²SCAN+rVV10. Any one molecule's loss can relieve that, so a fast loss may only thin the layer."]}}, "loss_by_H₂O": {"equation": "C₂H₃O₂* + H₂O → AcOH + OH*", "doubts": ["Some of these results are doubtful; see the notes after them."], "reaction_energy_with_the_by_product_in_the_gas_eV": {"r²SCAN+rVV10": 0.1, "rev-vdW-DF2": 0.1, "optB88-vdW": 0.23, "HSE06-D3(BJ)": 0.15, "ωB97M-V": 0.18, "spread": "0.13 eV (130%)"}, "vibrations": "calculated", "log10_rate_per_molecule_per_second": {"r²SCAN+rVV10": [2.2, 2.0, 1.9], "rev-vdW-DF2": [1.5, 1.4, 1.3], "optB88-vdW": [1.3, 1.3, 1.2], "HSE06-D3(BJ)": [0.7, 0.7, 0.8], "ωB97M-V": [-0.1, 0.1, 0.3], "spread": [2.3, 1.9, 1.6]}, "notes_on_the_results": {"doubts": ["One of its bonds parts where no saddle was located, so its saddle is that of another stage.", "The layer is crowded, in that its weakest molecule gains 0.3 eV less than a lone one in r²SCAN+rVV10. Any one molecule's loss can relieve that, so a fast loss may only thin the layer."]}}}}, "precursor_on_a_full_layer": {"Cu(111)": {"cell": "1.48 nm², with 178 atoms in the slab and its layer, 2×2 k-points and a cutoff of 540 eV", "not_searched": ["The products of an attack at the O that anchors the inhibitor, with a ligand going to the face's Cu didn't keep their bonds as DFT relaxed them."], "whole_molecule": {"held_by": "no bond or hydrogen bond, going by distances", "shortest_distances_Å": {"its H to an inhibitor's H": 2.24}, "height_of_its_Zr_above_the_undisturbed_layer's_highest_heavy_atom_Å": 3.7, "bader_charge_of_the_bound_molecule_e": 0.02, "binding_energy_eV": {"r²SCAN+rVV10": -0.59, "rev-vdW-DF2": -0.48, "optB88-vdW": -0.78, "spread": "0.30 eV (51%)"}, "vibrations": "estimated", "desorption": {"log10_rate_constant_per_second": {"r²SCAN+rVV10": ["at once", "at once", "at once"], "rev-vdW-DF2": ["at once", "at once", "at once"], "optB88-vdW": [11.0, 12.5, "at once"]}}}, "fastest_reaction_by_r²SCAN+rVV10_at_250_C": {"equation": "Zr(NMe₂)₄ → C₈H₂₃N₄Zr* + H*, by C–H scission", "doubts": ["Some of these results are doubtful; see the notes after them."], "sort": "scission of one of its C–H bonds", "lengths_at_its_top_Å": {"C–H, parting": 1.51}, "vibrations": "estimated", "log10_prefactor_per_second_at_250_C": 9.4, "notes_on_the_results": {"doubts": ["By r²SCAN+rVV10 at 250 °C its H could return within a second, so its rate holds only if that H is carried off.", "Its saddle wasn't followed down to the reactants and the products.", "The search moved inhibitors by up to 2.5 Å across the face, and the energies include that. No barrier to those moves was calculated, so the layer may block more than this shows."]}}, "other_reactions": [{"equation": "Zr(NMe₂)₄ → Zr(NMe₂)₃* + NMe₂*", "doubts": ["Some of these results are doubtful; see the notes after them."], "notes_on_the_results": {"doubts": ["At 250 °C its product mostly falls back.", "Its saddle wasn't followed down to the reactants and the products.", "The search moved inhibitors by up to 2.6 Å across the face, and the energies include that. No barrier to those moves was calculated, so the layer may block more than this shows.", "The search drew one of the face's own Cu atoms 2.2 Å up in the products, and the energies include that. No barrier to that was calculated."]}}]}, "SiO₂": {"note": "These take the layer as given, though r²SCAN+rVV10 doesn't show it to stay at 150 or 250 or 350 °C.", "cell": "1.45 nm², with 126 atoms in the slab and its layer, 1×1 k-points and a cutoff of 540 eV", "whole_molecule": {"held_by": "bonding of its Zr to an inhibitor's O", "shortest_distances_Å": {"its Zr to an inhibitor's O": 2.38}, "height_of_its_Zr_above_the_undisturbed_layer's_highest_heavy_atom_Å": 0.3, "bader_charge_of_the_bound_molecule_e": 0.05, "binding_energy_eV": {"r²SCAN+rVV10": -1.09, "rev-vdW-DF2": -0.87, "optB88-vdW": -1.29, "HSE06-D3(BJ)": -1.0, "ωB97M-V": -1.18, "spread": "0.42 eV (39%)"}, "vibrations": "estimated", "desorption": {"log10_prefactor_per_second_at_250_C": 21.5, "log10_rate_constant_per_second": {"r²SCAN+rVV10": [9.7, 11.9, "at once"], "rev-vdW-DF2": [12.3, "at once", "at once"], "optB88-vdW": [7.2, 10.0, 11.8], "HSE06-D3(BJ)": [10.7, 12.8, "at once"], "ωB97M-V": [8.6, 11.0, 12.7], "spread": [5.1, null, null]}}}}}, "precursor_on_a_layer_with_one_molecule_missing": {"Cu(111)": {"cell": "1.48 nm², with 171 atoms in the slab and its layer, 2×2 k-points and a cutoff of 540 eV", "whole_molecule": {"held_by": "no bond or hydrogen bond, going by distances", "shortest_distances_Å": {"its H to the face's Cu": 2.8}, "height_of_its_Zr_above_the_undisturbed_layer's_highest_heavy_atom_Å": 2.4, "bader_charge_of_the_bound_molecule_e": 0.02, "binding_energy_eV": {"r²SCAN+rVV10": -0.91, "rev-vdW-DF2": -0.61, "optB88-vdW": -0.99, "spread": "0.38 eV (42%)"}, "vibrations": "estimated", "desorption": {"log10_prefactor_per_second_at_250_C": 19.0, "log10_rate_constant_per_second": {"r²SCAN+rVV10": [9.5, 11.3, 12.5], "rev-vdW-DF2": ["at once", "at once", "at once"], "optB88-vdW": [8.5, 10.5, 11.9]}}}, "fastest_reaction_by_r²SCAN+rVV10_at_250_C": {"equation": "Zr(NMe₂)₄ → C₈H₂₃N₄Zr* + H*, by C–H scission", "doubts": ["Some of these results are doubtful; see the notes after them."], "sort": "scission of one of its C–H bonds", "lengths_at_its_top_Å": {"C–H, parting": 1.67}, "reaction_energy_eV": {"r²SCAN+rVV10": -1.13, "rev-vdW-DF2": -0.88, "optB88-vdW": -1.28, "spread": "0.40 eV (35%)"}, "vibrations": "estimated", "log10_prefactor_per_second_at_250_C": 10.8, "notes_on_the_results": {"doubts": ["By r²SCAN+rVV10 at 250 °C its H could return within a second, so its rate holds only if that H is carried off.", "Its saddle wasn't followed down to the reactants and the products.", "The search moved inhibitors by up to 2.9 Å across the face, and the energies include that. No barrier to those moves was calculated, so the layer may block more than this shows."]}}, "other_reactions": [{"equation": "Zr(NMe₂)₄ → Zr(NMe₂)₃* + NMe₂*", "doubts": ["Its way in between the inhibitors wasn't followed all the way from the gas, and may have a higher point.", "Some of these results are doubtful; see the notes after them."], "r²SCAN+rVV10": {"reaction_energy_eV": -1.3}, "notes_on_the_results": {"doubts": ["At 250 °C its product mostly falls back.", "The search moved inhibitors by up to 2.9 Å across the face, and the energies include that. No barrier to those moves was calculated, so the layer may block more than this shows."]}}]}, "SiO₂": {"note": "These take the layer as given, though r²SCAN+rVV10 doesn't show it to stay at 150 or 250 or 350 °C.", "cell": "1.45 nm², with 121 atoms in the slab and its layer, 1×1 k-points and a cutoff of 540 eV", "whole_molecule": {"held_by": "bonding of its Zr to an inhibitor's O", "shortest_distances_Å": {"its Zr to an inhibitor's O": 2.38}, "height_of_its_Zr_above_the_undisturbed_layer's_highest_heavy_atom_Å": 0.3, "bader_charge_of_the_bound_molecule_e": 0.06, "binding_energy_eV": {"r²SCAN+rVV10": -1.01, "rev-vdW-DF2": -0.8, "optB88-vdW": -1.2, "HSE06-D3(BJ)": -0.91, "ωB97M-V": -1.08, "spread": "0.40 eV (40%)"}, "vibrations": "estimated", "desorption": {"log10_prefactor_per_second_at_250_C": 21.3, "log10_rate_constant_per_second": {"r²SCAN+rVV10": [10.5, 12.5, "at once"], "rev-vdW-DF2": [12.9, "at once", "at once"], "optB88-vdW": [8.2, 10.7, 12.4], "HSE06-D3(BJ)": [11.6, "at once", "at once"], "ωB97M-V": [9.6, 11.9, "at once"], "spread": [4.7, null, null]}}}, "other_reactions": [{"equation": "[C₂H₃O₂]* + Zr(NMe₂)₄ → NMe₂* + [C₂H₃O₂]Zr(NMe₂)₃, where the inhibitor's group is in square brackets", "doubts": ["Some of these results are doubtful; see the notes after them."], "r²SCAN+rVV10": {"reaction_energy_with_the_by_product_in_the_gas_eV": -0.92}, "notes_on_the_results": {"doubts": ["Its saddle wasn't followed down to the reactants and the products.", "Its saddle is so flat that the precursor's and the reacting atoms' vibrations show no unstable mode, so it may be only a shoulder.", "The surface without what leaves was built afresh from the undisturbed layer, which gave a lower form than the search's own. No path to that form was searched."]}}]}}, "comparison": {"about": "These are calculated steps on ideal slabs, and no forecast of whether or where a film grows, even where the methods agree. A rule that we built on such steps called 22 of 50 published cases of selective deposition rightly (44%), where always saying “no selectivity” gets 25. What follows comes from the same states as the rates above. The precursor's uptake is how often an empty site gains it for at least a second. Where the bound molecule stays that long, every collision is assumed to count, less any that a calculated saddle before that state turns back. Otherwise it's the collisions times the chance of its likeliest reaction that leaves its central atom there. It has a range where a product can fall back or carry that atom off, or where the whole molecule, if it ignored its neighbours, would fill most sites but leaves within a second, as the further step that uses that state up takes a second or no time. Where r²SCAN+rVV10 has a by-product leave within that second, its calculated exit is the further step, and gives no range. By our own criterion the inhibitor stays where a lone molecule takes the layer's form within 100 s at 100 Pa, and then can't return to the gas within a second. A form that loses an H to a metal, or an acidic one to a bare metallic nitride's N or a metal's adsorbed O (whose hop to the metal is assumed), stays instead unless it's over 0.2 eV uphill in free energy, with that H adsorbed or gone as H₂ at 0.1 Pa, and always where we lack the H's energy. The layer is then taken to be complete, unless heat removes one of its molecules, or takes one over the top of a scission on a metal (other than a β hydrogen's), within a second, which may only thin it, and the precursor then has no rate. Nor has it where a form that wouldn't last crosses such a top, or loses one of two fragments other than H, sooner than it returns to the gas. Otherwise, where no form stays the surface is taken to be clean, though a few molecules may still break there, and where only another form does, whose layer wasn't calculated, the precursor has no rate. A layer is full by our own cut-off on what a further molecule gains, and a missing molecule's site is as it was before the inhibitor came. Further bonds, cross-links and reactions of a molecule's leftover ligands are left out, and only a few sorts of loss were searched. A form that has given off a by-product is assumed not to return, though on a hydroxylated oxide it might, by taking a neighbouring OH's proton.", "the_inhibitor's_fate": {"Cu(111)": {"note": "These leave out a possible way of decomposing, which wasn't searched.", "r²SCAN+rVV10": ["stays", "stays", "stays"], "rev-vdW-DF2": ["stays", "stays", "stays but may not fill its layer"], "optB88-vdW": ["stays", "stays", "stays"]}, "SiO₂": {"r²SCAN+rVV10": ["is thinned by heat", "is thinned by heat", "is thinned by heat"], "rev-vdW-DF2": ["is thinned by heat", "is thinned by heat", "is thinned by heat"], "optB88-vdW": ["is thinned by heat", "is thinned by heat", "is thinned by heat"], "HSE06-D3(BJ)": ["stays", "is thinned by heat", "is thinned by heat"], "ωB97M-V": ["is thinned by heat", "is thinned by heat", "is thinned by heat"]}}, "log10_of_the_precursor's_uptake_on_Cu(111)_over_that_on_SiO₂": {"without the inhibitor": {"r²SCAN+rVV10": [0.0, 0.0, 0.0], "rev-vdW-DF2": [-0.1, -1.1, -2.2], "optB88-vdW": [0.0, -0.1, -0.9], "spread": [0.1, 1.1, 2.2]}}, "at_250_C": {"the inhibitor": "By r²SCAN+rVV10, on Cu(111) the inhibitor stays, and on SiO₂ it is thinned by heat. On Cu(111) the layer's form lasts only if the H that it loses is carried off. On Cu(111) H₂O removes a better-held molecule of the layer in about 10^-1 s (C₂H₃O₂* + H₂O → AcOH + OH*, +0.7 eV). What that leaves can differ from the calculated gap. On Cu(111) the layer may decompose far sooner than calculated, by a scission that wasn't searched. On SiO₂ heat removes a better-held molecule of the layer in about 10^-3 s (C₂H₃O₂* + H* → AcOH, +1.6 eV), but that uses up the acidic H, and so only thins it. What that leaves can differ from the calculated gap. On SiO₂ H₂O removes a better-held molecule of the layer in very roughly 10^-2 s (C₂H₃O₂* + H₂O → AcOH + OH*, +0.1 eV). What that leaves can differ from the calculated gap.", "without the inhibitor": "By r²SCAN+rVV10, on Cu(111) the precursor is taken up by reacting (Zr(NMe₂)₄ → C₈H₂₃N₄Zr* + H*, by C–H scission), at about 10^4 s⁻¹. On Cu(111) that holds only if the H that it loses doesn't return. On SiO₂ the precursor is taken up by reacting (O–H* + Zr(NMe₂)₄ → O–Zr(NMe₂)₃* + HNMe₂, with further changes of bonds), at about 10^4 s⁻¹. On SiO₂ DFT didn't search for a barrier on the way to that path's start, so the rate may be too high. Its calculated uptake is within tenfold on the two by r²SCAN+rVV10 and optB88-vdW, but at least tenfold faster on SiO₂ by rev-vdW-DF2. It's over 1 s⁻¹ on both by all 3 methods."}}}